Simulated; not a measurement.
{"formula": "RuGa3", "space_group": "P4_2/mnm", "property": "point defect", "of": {"defect": "B on Ga's site", "site": ["Ga", "4c", 0, 0.5, 0]}, "method": {"name": "r²SCAN supercell at one k-point, searched from several starting structures in PBEsol, corrected for its size, and set against HSE06's band edges", "program": "VASP 6.6.1, with our DFT code for the band edges and the permittivity, and pydefect 0.10.1 for the correction", "known_error": "This sort of defect wasn't checked systematically, but donors' levels deeper than 0.1 eV were 0.4 eV from measured ones on average, and anion vacancies' 0.6 eV; formation energies were 0.5 eV off for Schottky and Frenkel pairs, nearly all in halides, and a like calculation of neutral oxygen vacancies was 0.8 eV off."}, "notes": ["An electron that might trap itself beside it wasn't sought. Only the nearest neighbours are listed, so longer bonds may be left out.", "The remaining notes are on the crystal's structure and ground state.", "In an intermetallic compound, boride, carbide or silicide of a transition metal, the gap in r²SCAN can be too wide as well as too narrow."], "values": {"host_band_gap_eV": 0.8, "stable_charges": [0], "transition_levels": [], "formation_energy_with_fermi_level_at_valence_band_top_eV": {"0": 1.49}, "formation_energy_with_fermi_level_in_mid_gap_eV": 1.49, "growth_for_these_energies": {"favours_the_defect": "most", "chemical_potentials_from_elements_at_0_K_eV": {"B": 0.0, "Ga": -0.22}, "in_equilibrium_with": ["elemental B", "solid RuB₂ from the Materials Project"]}}, "structure": {"cell": {"a": 6.461, "c": 6.727}, "sites": [["Ru", "4f", 0.1598, 0.1598, 0], ["Ga", "4c", 0, 0.5, 0], ["Ga", "8j", 0.3455, 0.3455, 0.2655]], "relaxed_in": "r²SCAN", "starting_structure": "a measured one from the Crystallography Open Database"}, "ground_state": {"method": "r²SCAN", "program": "our DFT code", "energy_above_hull_meV_per_atom": 0, "magnetic_order": "none"}, "notes_on_the_results": {"notes": ["Charges from +2 to −2 were calculated, in a supercell of 64 atoms whose images lie 11.3 Å apart. There, at one mean-value k-point, away from Γ, VASP relaxed 15 defect structures with PBEsol, and then, with r²SCAN, the best at each charge that the defect held. A relaxation stops, often at its first step in the second functional, once it is predicted to gain under 4 meV more in the first or 8 meV in the second, and that gain is counted. One that runs out of steps may have up to 50 meV left. The size correction (after Kumagai and Oba) uses a static permittivity of 31 to 40 by axis. Of two sites it is on the one that is lowest at a charge of 0, by 0.45 eV in PBEsol. Its other charges were started only there, and on another site its levels may differ.", "Aligned by the mean electrostatic potential, HSE06's valence-band top lies 0.12 eV below r²SCAN's, and its conduction-band bottom 0.09 eV above r²SCAN's, whose gap is 0.59 eV with the supercell's settings. Unless it is said below, a deep level stays put while those edges move, so its depth changes by that edge's shift.", "The defect is neutral at every Fermi level, with no level in the gap.", "At a charge of 0, it has 2 Ru at 2.11 Å and 4 Ga at 2.84 Å, where Ga had 2 Ru at 2.43 Å and 4 Ga at 2.91 Å."]}, "run_times": {"this_property": ["Our DFT code, r²SCAN single point (16 atoms, 36 k-points): 17 s on 4 vCPUs (Intel Xeon).", "Our DFT code, HSE06 single point with band energies (16 atoms, 54 k-points, bands at 5 k-points): 3.5 min on 16 vCPUs (Intel Xeon).", "Our DFT code, r²SCAN single point with band energies (16 atoms, 5×5×5 k-mesh, bands at 4 k-points): 21 s on 4 vCPUs (Intel Xeon Platinum 8259CL).", "Our DFT code, r²SCAN DFPT Γ-point phonons, permittivity and Born charges with their ground state (16 atoms, 5×5×5 k-mesh, further k-points of its own for the field's response): 2.9 min on 16 vCPUs (AMD EPYC).", "pydefect, finite-size charge corrections, 11 runs: 3 s each on 4 vCPUs (AMD EPYC), summing to 33 s.", "Its runs, timed or not, include those on the perfect crystal, and any on an element, but not those behind its hull of competing phases."]}}